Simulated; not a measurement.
{"formula": "Sc4CoGa", "space_group": "C2/c", "property": "orbital make-up of the electronic states", "method": {"name": "r²SCAN, with Löwdin's projections of the states", "program": "our DFT code", "known_error": "In our tests on 61 crystals, our DFT code and VASP agreed within 0.05 eV on a centre and 1 point on a share nine times in ten, but another choice of orbitals often changes a share by 10 to 60% of itself, and typically moves a centre by 0.1 eV, or by 0.3 for an early metal's d and 0.7 for a metal's p."}, "notes": ["Our DFT code projects the states on free atoms' orbitals, made orthogonal by Löwdin's method, and our own script averages over energy, so counts and shares are approximate.", "A shell's centre is the mean energy of the middle 80% of its filled states, over all its element's atoms, and its marks are the means around their 10% and 90% points. Its count includes its share of the bonds, so a formally empty shell has one too.", "Energies are from the Fermi level, and states are counted down to −12 eV, or −17 for Sc 3d, Ga 4s and Ga 4p. A shell may have gaps between its marks, so its centre is a mean and needn't be a level. Weight in a distant band can pull a mark far out, and the centre too.", "Densities of states are of both spins, and are converged to about 5%, except beside narrow peaks and in dips. Those at the Fermi level are averaged over about 0.1 eV, so beside a steep edge they take in its tail.", "The rest of the states lies in shells that aren't named, such as most elements' outer s, or in no orbital, as between the atoms. Most metals' empty p shells aren't projected on, so their neighbours' counts and shares take in part of that weight.", "The d shell of Sc is wide enough to take in part of the neighbours' states, so its weight in the filled states and at the Fermi level can be too high.", "The remaining notes are on the crystal's structure and ground state.", "r²SCAN puts the magnetic metals Cr, Fe and Co too low in energy beside many of their compounds, so one that has been made can seem unstable, most of all where that element is among its competing phases."], "caution": "The crystal's structure or ground state is in some doubt; see the notes after the results.", "values": {"filled_shells": {"Sc 3d": {"electrons_per_atom": 1.8, "centre_eV": -1.43, "lower_mark_eV": -3.4, "upper_mark_eV": -0.2}, "Co 3d": {"electrons_per_atom": 7.9, "centre_eV": -1.97, "lower_mark_eV": -2.7, "upper_mark_eV": -1.1}, "Ga 4s": {"electrons_per_atom": 1.3, "centre_eV": -6.36, "lower_mark_eV": -7.2, "upper_mark_eV": -3.6}, "Ga 4p": {"electrons_per_atom": 2.9, "centre_eV": -1.86, "lower_mark_eV": -3.5, "upper_mark_eV": -0.5}}, "states_at_the_fermi_level_per_eV_per_atom": 0.77, "mean_states_per_eV_per_atom_in_ranges_from_the_fermi_level": {"−1.5 to 0 eV": 0.88, "−0.3 to 0 eV": 0.84, "0 to 0.3 eV": 0.73, "0 to 1.5 eV": 1.18}, "shares_at_the_fermi_level_percent": {"Sc 3d": 68, "Ga 4p": 9, "Co 3d": 7, "the rest": 15}, "states_at_the_fermi_level_per_eV_per_atom_of_its_element": {"Sc 3d": 0.79, "Co 3d": 0.31, "Ga 4s": 0.019, "Ga 4p": 0.43}}, "structure": {"cell": {"a": 7.876, "b": 11.775, "c": 5.544, "beta": 107.44}, "sites": [["Sc", "8f", 0.1075, 0.1695, 0.0454], ["Sc", "8f", 0.2119, 0.4242, 0.3958], ["Co", "4e", 0, 0.0014, 0.25], ["Ga", "4e", 0, 0.6268, 0.25]], "relaxed_in": "r²SCAN", "starting_structure": "a calculated one from the Alexandria database"}, "ground_state": {"method": "r²SCAN", "program": "our DFT code", "energy_above_hull_meV_per_atom": 82, "magnetic_order": "antiferromagnetic"}, "notes_on_the_results": {"notes": ["Within 1.5 eV of the Fermi level the density of states, per eV and atom and averaged over about 0.1 eV, is highest (1.56) at +1.00 eV. Within 1.5 eV of the Fermi level it is lowest (0.72) at +0.15 eV.", "The remaining notes are on the crystal's structure and ground state.", "DFT often gives a metal weak moments that the real one lacks, so this one's may not be real."]}, "run_times": {"this_property": ["Our DFT code, r²SCAN single point with density of states (24 atoms, 105 k-points, 702-point k-mesh for the density of states, spin-polarised): 16 min on 16 vCPUs (Intel Xeon)."]}}